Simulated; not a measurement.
{"series": "N₂ through sheets with a six-atom hole (one ring) whose 6 rim atoms each carry one H", "what_changes": "the sheet", "about": "These values are gathered from the members' own records, and the series may have further members that aren't given here. A pair of members is compared in the methods that have both. The methods disagree on it if two put it in opposite orders, each by more than any stated margin, and it's otherwise too close to tell if one is within that margin. Signs are counted likewise. A percentage is null where the mean size is within the margin. Agreement between methods doesn't show that they're right.", "quantities": [{"quantity": "the highest saddle on the lowest way through that was found, over the free gas and the empty sheet (negative where it's no barrier to a molecule that comes from the gas), in eV", "methods_and_checks": ["Plane-wave PAW DFT in VASP 6.6.1, on a neutral, free-standing sheet. r²SCAN+rVV10 (in TaS₂ and NbS₂, rev-vdW-DF2) relaxed the minima and paths, which the learned potential PET-MAD-S 1.6 proposed, and the other functionals are single points at its structures. Energies are static, with no zero-point terms. This kind missed four of its five marks against measurements, in r²SCAN+rVV10, one of them only for want of two rates. The barriers out of bilayer silica's cage for Ar, Kr and Xe are 1% under, 11% over and 22% over those that we infer from release temperatures on Ru (Zhong et al., Adv. Funct. Mater. 29, 1806583), so their rise from Ar to Xe is 57% too steep. Ten wells on graphene are 19% deeper in all than values scaled from graphite's, and neon's twice as deep. Three wells' heights are within 4%. Of twelve measured limits on rates through perfect sheets, ten are met, and for two we have no rate. We found no measured barrier for a known vacancy, boundary or hole, so those are unchecked. The search can miss a lower path or minimum. Eight random cases were searched again, harder and from another seed: seven gave the same within 2 meV, and one a top 16% higher. In cells 1.8 times as large, three cases on graphene and h-BN had tops and wells within 7%. The other functionals are at the main one's lattice constant, so part of their spread is strain. In graphene and h-BN, RPBE gains about 0.8 eV for each Å by which the sheet's bonds lengthen in all, which can be most of a low barrier, and rev-vdW-DF2 a third of that. On the chalcogenides that turns the relaxations' noise into up to 0.01 eV, or all of helium's well. "], "members": [{"member": "graphene", "r²SCAN+rVV10": 1.83, "HSE06+D3(BJ)": 1.98, "rev-vdW-DF2": 1.8, "RPBE+D3(0)": 1.7}, {"member": "monolayer h-BN", "note": "At the top the sheet's bonds are 0.43 Å longer in all than when it is empty. By a fit across our cases, that alone lowers RPBE+D3(0)'s value by about 0.3 eV, as the sheet isn't at its own lattice constant, so the spread here isn't that of the fully relaxed methods.", "r²SCAN+rVV10": 1.47, "HSE06+D3(BJ)": 1.63, "rev-vdW-DF2": 1.41, "RPBE+D3(0)": 1.26}], "agreement": {"margin": 0.05, "all methods": {"on_each_member's_sign": {"agree": 2, "disagree": 0}, "on_each_pair's_order": {"agree": 1, "disagree": 0}}, "HSE06+D3(BJ) against r²SCAN+rVV10": {"on_each_member's_sign": {"agree": 2, "disagree": 0}, "on_each_pair's_order": {"agree": 1, "disagree": 0}, "mean_difference": 0.155, "mean_absolute_difference_as_percent_of_the_mean_size": 9.4, "mean_absolute_difference_in_changes_between_members_as_percent_of_their_mean_size": 2.8}, "rev-vdW-DF2 against r²SCAN+rVV10": {"on_each_member's_sign": {"agree": 2, "disagree": 0}, "on_each_pair's_order": {"agree": 1, "disagree": 0}, "mean_difference": -0.045, "mean_absolute_difference_as_percent_of_the_mean_size": 2.7, "mean_absolute_difference_in_changes_between_members_as_percent_of_their_mean_size": 8.3}, "RPBE+D3(0) against r²SCAN+rVV10": {"on_each_member's_sign": {"agree": 2, "disagree": 0}, "on_each_pair's_order": {"agree": 1, "disagree": 0}, "mean_difference": -0.17, "mean_absolute_difference_as_percent_of_the_mean_size": 10.3, "mean_absolute_difference_in_changes_between_members_as_percent_of_their_mean_size": 22.2}}}, {"quantity": "the lowest unbonded minimum that was found at the opening before any hump of the way through, from above, over the free gas and the empty sheet (negative where it binds), in eV", "methods_and_checks": ["Plane-wave PAW DFT in VASP 6.6.1, on a neutral, free-standing sheet. r²SCAN+rVV10 (in TaS₂ and NbS₂, rev-vdW-DF2) relaxed the minima and paths, which the learned potential PET-MAD-S 1.6 proposed, and the other functionals are single points at its structures. Energies are static, with no zero-point terms. This kind missed four of its five marks against measurements, in r²SCAN+rVV10, one of them only for want of two rates. The barriers out of bilayer silica's cage for Ar, Kr and Xe are 1% under, 11% over and 22% over those that we infer from release temperatures on Ru (Zhong et al., Adv. Funct. Mater. 29, 1806583), so their rise from Ar to Xe is 57% too steep. Ten wells on graphene are 19% deeper in all than values scaled from graphite's, and neon's twice as deep. Three wells' heights are within 4%. Of twelve measured limits on rates through perfect sheets, ten are met, and for two we have no rate. We found no measured barrier for a known vacancy, boundary or hole, so those are unchecked. The search can miss a lower path or minimum. Eight random cases were searched again, harder and from another seed: seven gave the same within 2 meV, and one a top 16% higher. In cells 1.8 times as large, three cases on graphene and h-BN had tops and wells within 7%. The other functionals are at the main one's lattice constant, so part of their spread is strain. In graphene and h-BN, RPBE gains about 0.8 eV for each Å by which the sheet's bonds lengthen in all, which can be most of a low barrier, and rev-vdW-DF2 a third of that. On the chalcogenides that turns the relaxations' noise into up to 0.01 eV, or all of helium's well. "], "members": [{"member": "graphene", "r²SCAN+rVV10": -0.156, "HSE06+D3(BJ)": -0.147, "rev-vdW-DF2": -0.136, "RPBE+D3(0)": -0.155}, {"member": "monolayer h-BN", "r²SCAN+rVV10": -0.107, "HSE06+D3(BJ)": -0.099, "rev-vdW-DF2": -0.099, "RPBE+D3(0)": -0.111}], "agreement": {"margin": 0.02, "all methods": {"on_each_member's_sign": {"agree": 2, "disagree": 0}, "on_each_pair's_order": {"agree": 1, "disagree": 0}}, "HSE06+D3(BJ) against r²SCAN+rVV10": {"on_each_member's_sign": {"agree": 2, "disagree": 0}, "on_each_pair's_order": {"agree": 1, "disagree": 0}, "mean_difference": 0.0085, "mean_absolute_difference_as_percent_of_the_mean_size": 6.5, "mean_absolute_difference_in_changes_between_members_as_percent_of_their_mean_size": 2.0}, "rev-vdW-DF2 against r²SCAN+rVV10": {"on_each_member's_sign": {"agree": 2, "disagree": 0}, "on_each_pair's_order": {"agree": 1, "disagree": 0}, "mean_difference": 0.014, "mean_absolute_difference_as_percent_of_the_mean_size": 10.6, "mean_absolute_difference_in_changes_between_members_as_percent_of_their_mean_size": 24.5}, "RPBE+D3(0) against r²SCAN+rVV10": {"on_each_member's_sign": {"agree": 2, "disagree": 0}, "on_each_pair's_order": {"agree": 1, "disagree": 0}, "mean_difference": -0.0015, "mean_absolute_difference_as_percent_of_the_mean_size": 1.9, "mean_absolute_difference_in_changes_between_members_as_percent_of_their_mean_size": 10.2}}}]}